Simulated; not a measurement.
{"formula": "MnAl2SeS3", "space_group": "P1", "property": "refractive index and optical absorption", "method": {"name": "r²SCAN by independent particles, moved to HSE06's gap, without excitons, local fields, phonons or spin–orbit coupling", "program": "dft", "known_error": "We have no test on magnets, and in our tests on 54 other crystals with direct gaps over 1.2 eV, it missed the refractive index measured below the gap by 3% on average."}, "notes": ["In a magnet one shift for all transitions is crude, and those within an ion's own shell, which colour many such crystals, are missing.", "The onsets share the error of HSE06's gap. In our tests on eight chalcogenides of divalent manganese, HSE06 missed the measured gap by 0.3 eV on average, and was about 1 eV too narrow in the one oxide.", "The remaining notes are on the crystal's structure and ground state.", "r²SCAN can choose the wrong magnetic order, or give one to a crystal that really has none."], "caution": "The crystal's structure or ground state is in some doubt; see the notes after the results.", "structure": {"cell": {"a": 5.494, "b": 5.559, "c": 6.439, "alpha": 114.6, "beta": 114.72, "gamma": 90.59}, "sites": [["Mn", "1a", 0, 0, 0], ["Al", "1a", 0.2317, 0.7437, 0.4864], ["Al", "1a", 0.4859, 0.5074, 0.9936], ["Se", "1a", 0.5993, 0.1332, 0.7198], ["S", "1a", 0.1279, 0.6185, 0.7367], ["S", "1a", 0.3711, 0.4015, 0.2495], ["S", "1a", 0.8603, 0.8577, 0.2496]], "relaxed_in": "r²SCAN", "starting_structure": "a calculated one from the Open Quantum Materials Database"}, "values": {"refractive_index_at_long_wavelengths": 2.18, "electronic_permittivity": 4.75, "refractive_index_at_589_nm": 2.26, "refractive_index_at_589_nm_by_polarisation": {"at 19° from c": 2.24, "at 31° from a": 2.26, "at 33° from b": 2.27}, "birefringence_at_long_wavelengths": 0.025, "birefringence_at_589_nm": 0.028, "abbe_number": 21, "onset_of_direct_absorption_at_1_per_μm_eV": 3.8, "onset_above_band_gap_eV": 0.13, "onset_of_direct_absorption_at_10_per_μm_eV": 4.37, "direct_absorption_at_589_nm_per_μm": 0, "efficiency_of_an_ideal_solar_cell_0.5_μm_thick_by_direct_absorption_percent": 0.3}, "ground_state": {"method": "r²SCAN", "program": "dft", "energy_above_hull_meV_per_atom": 4, "magnetic_order": "antiferromagnetic"}, "notes_on_the_results": {"notes": ["Every transition is moved up by 0.87 eV, which makes the least direct gap 3.76 eV, as in HSE06. The band gap in HSE06 is 3.67 eV, and without phonons nothing is absorbed between the two.", "The transition across r²SCAN's least direct gap is forbidden or nearly so: its Kane energy 2|p|²/m is under 0.01 eV. The first transition at that point whose mean Kane energy is 1 eV or more lies 0.83 eV higher.", "The polarisations' onsets lie close together: their spread, from where one reaches 1 per μm to where all do, is 0.06 eV.", "Up to 11 eV, the mean ε₂, smoothed, has a peak of 8.4 at 7.8 eV.", "The remaining notes are on the crystal's structure and ground state.", "Without a U, the gap in r²SCAN of a compound with moments on an open d shell can be several times too narrow."]}, "run_times": {"this_property": ["HSE06 single point with band energies (14 atoms, 24 k-points, bands at 5 k-points, spin-polarised): 54 s on 16 vCPUs (AMD EPYC).", "r²SCAN single point with independent-particle optics, 2 runs (14 atoms, 147 k-points, spin-polarised): 67 s (1 k-point for the optics, 38 empty bands) and 13 min (70 empty bands) on 16 vCPUs (AMD EPYC).", "Together these used 4.0 vCPU-hours."]}}